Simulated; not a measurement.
{"formula": "RbKCuCl4", "space_group": "P2_1/m", "property": "magnetic ground state among collinear orders", "method": {"name": "r²SCAN+U+rVV10 (U = 3 eV on Cu)", "program": "dft", "known_error": "It can choose the wrong order, or give one to a crystal that really has none, and on three antiferromagnets of divalent Cu in our tests, r²SCAN with a U made the strongest coupling 1.3 to 1.9 times the measured one. Its competing phases and elements may have used any of our builds. Put on one zero, their energies agreed within 0.13 meV per atom in nine of ten, but about one magnetic run in fifty ended in another state."}, "notes": ["The moments are spins alone, and a site's is that within a sphere whose radius is about 0.4 of its atom's shortest bond.", "A label such as Cl3 counts that element's sites, in the structure's order.", "In our tests on five chlorides and bromides, the gap in r²SCAN with a U was up to 1.5 eV too narrow."], "caution": "Some of these results are doubtful; see the notes after them.", "structure": {"cell": {"a": 6.714, "b": 6.688, "c": 9.172, "beta": 109.7}, "sites": [["Rb", "2e", 0.1872, 0.25, 0.4113], ["K", "2e", 0.2899, 0.25, 0.9618], ["Cu", "2e", 0.6963, 0.25, 0.788], ["Cl", "2e", 0.8758, 0.25, 0.051], ["Cl", "2e", 0.9212, 0.25, 0.6511], ["Cl", "4f", 0.5299, 0.0005, 0.2698]], "relaxed_in": "r²SCAN+U+rVV10 (U = 3 eV on Cu)", "starting_structure": "a calculated one from the Alexandria database"}, "values": {"magnetic_order": "antiferromagnetic", "kind_of_order_is_decided_in_this_method": true, "net_moment_μB_per_formula_unit": 0.0, "site_moments_μB": {"Cu": [0.6, -0.6], "Cl3": [0.1, -0.1]}, "list_of_orders": [{"order": "the ground state's order (spins opposed in half of the Cu–Cu pairs at 5.68 Å, half at 6.05 Å, half at 6.34 Å, all at 6.69 Å and none at 6.71 Å)", "energy_meV_per_magnetic_atom": -12.2}, {"order": "spins opposed in half of the Cu–Cu pairs at 5.68 Å, half at 6.05 Å, half at 6.34 Å, all at 6.69 Å and all at 6.71 Å", "energy_meV_per_magnetic_atom": -12.2}, {"order": "parallel spins", "energy_meV_per_magnetic_atom": 0}, {"order": "spins opposed in none of the Cu–Cu pairs at 5.68 Å, all at 6.05 Å, none at 6.34 Å, none at 6.69 Å and none at 6.71 Å", "energy_meV_per_magnetic_atom": 0.1}, {"order": "spins opposed in all of the Cu–Cu pairs at 5.68 Å, none at 6.05 Å, none at 6.34 Å, none at 6.69 Å and all at 6.71 Å", "energy_meV_per_magnetic_atom": 0.1}]}, "ground_state": {"method": "r²SCAN+U+rVV10", "program": "dft", "energy_above_hull_meV_per_atom": 41}, "notes_on_the_results": {"notes": ["By their coarse meshes of k-points, the list's energies can be several meV off.", "Spins are opposed in half of the Cu–Cu pairs at 5.68 Å and in half at 6.05 Å. The spins form (010) layers 3.3 Å apart, two up and two down.", "This is the lowest state found from 11 collinear starts. The list's distances and energies, per Cu, are from rougher runs with fewer k-points, on the structure relaxed from parallel spins. With the full k-points, and relaxed only where that promised a gain, this state lies 12.2 meV per Cu below parallel spins. Relaxing this order promised next to no gain, so its structure is the one to which the parallel start relaxed. The list leaves out further states, from +0.1 up.", "The electrons with a U may settle in several states, and this is the lowest that a search found in this cell."]}}